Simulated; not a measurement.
{"formula": "Cu2In2Sn", "space_group": "C2/c", "property": "relaxed structure and formation energy", "method": {"name": "r²SCAN", "program": "dft", "known_error": "On alloys and other crystals with few anions or none in our tests, it missed measured formation enthalpies by 0.05 eV per atom and volumes by 1.5% on average. Its competing phases and elements may have used any of our builds. Put on one zero, their energies agreed within 0.13 meV per atom in nine of ten, but about one magnetic run in fifty ended in another state."}, "notes": ["A learned potential took the relaxation's first steps, and DFT finished it. No distortion of lower symmetry was looked for, except any that an order of spins or orbitals brings, so the crystal may be unstable against one.", "The values with spin–orbit coupling rest on a further run, with no atom moved. All the others leave it out.", "The hull is built from a list of measured and predicted phases of these elements, in the same method. Most of those were relaxed by a learned potential and then loosely by DFT, which in a few left the potential's cell as it was.", "In our tests the cohesive energies of 22 transition metals missed by 0.4 eV per atom on average, and a compound carries its elements' errors in proportion.", "The states at the Fermi level are averaged over about 0.1 eV.", "The formation energy is relative to fcc Cu, tetragonal In and grey Sn.", "Our list of phases has no other structure of this formula, so none was compared.", "r²SCAN puts grey tin, the reference for Sn, about 0.1 eV per atom too far below white tin, the metal (against the real difference in Mehl et al., arXiv:2010.07168). So a metal's formation energy can be about 0.1 eV too high for each Sn atom, as our fit to measured intermetallics also finds, with a wide scatter. That changes its energy above the hull only where elemental Sn is a competing phase."], "values": {"formation_energy_eV_per_atom": 0.049, "energy_above_hull_meV_per_atom": 98, "cohesive_energy_eV_per_atom": 3.12, "band_gap_eV": 0.0, "states_at_fermi_level_per_eV_per_atom": 0.31, "unenhanced_sommerfeld_coefficient_mJ_per_K2_per_mol_of_atoms": 0.72, "density_g_per_cm3": 7.83, "volume_Å3_per_atom": 20.17, "magnetic_order": "none", "formation_energy_with_spin_orbit_eV_per_atom": 0.049, "band_gap_with_spin_orbit_eV": 0.0, "states_at_fermi_level_with_spin_orbit_per_eV_per_atom": 0.31, "dimensions_of_bonding": 3, "is_polar": false, "nearest_neighbours_Å": {"Cu–Cu": 2.54, "Cu–In": 2.62, "Cu–Sn": 2.68}, "neighbours": {"Cu": "2 Cu at 2.54 and 2.72 Å, 4 In at 2.62 to 2.78 Å and 2 Sn at 2.68 and 2.75 Å", "In": "4 Cu at 2.62 to 2.78 Å, 3 In (1 at 3.21 and 2 at 3.26 Å) and 2 Sn at 3.38 and 3.44 Å", "Sn": "4 Cu (2 at 2.68 and 2 at 2.75 Å) and 4 In (2 at 3.38 and 2 at 3.44 Å)"}, "shortest_distances_of_other_pairs_Å": {"Sn–Sn": 3.46}, "lowest_mixture_of_other_formulas": [{"formula": "CuIn", "space_group": "P6/mmm", "share_of_atoms": 0.8, "formation_energy_eV_per_atom": -0.061, "structure_is_from": "Alexandria"}, {"formula": "Sn", "share_of_atoms": 0.2}], "energy_above_that_mixture_meV_per_atom": 98}, "structure": {"cell": {"a": 11.45, "b": 6.185, "c": 6.646, "beta": 121.02}, "sites": [["Cu", "8f", 0.0555, 0.1842, 0.4723], ["In", "8f", 0.2106, 0.1173, 0.2656], ["Sn", "4e", 0, 0.579, 0.25]], "relaxed_in": "r²SCAN", "before_relaxation": {"source": "a calculated one from the Alexandria database", "space_group": "C2/c", "cell": {"a": 11.505, "b": 6.259, "c": 6.729, "beta": 120.27}, "sites": [["Cu", "8f", 0.0544, 0.1792, 0.4706], ["In", "8f", 0.2128, 0.1192, 0.263], ["Sn", "4e", 0, 0.5761, 0.25]]}}, "notes_on_the_results": {"notes": ["No lower state came from starting with parallel spins."]}, "run_times": {"relaxation_and_ground_state": ["The learned potential PET-MAD, first guess at the structure, which DFT may not use (10 atoms): 13 s on 4 vCPUs (AMD EPYC).", "r²SCAN single point, 2 runs (10 atoms): 13 s (180 k-points, light settings) and 14 s (48 k-points, spin-polarised) on 4 vCPUs (AMD EPYC).", "r²SCAN single point, 3 runs (10 atoms): from 8 s (180 k-points, spin-polarised, light settings) to 14 s (448 k-points) on 16 vCPUs (Intel Xeon), summing to 30 s.", "r²SCAN relaxation, 2 runs (10 atoms): 12 s (180 k-points, 5 steps) and 22 s (448 k-points, 4 steps) on 16 vCPUs (AMD EPYC).", "r²SCAN single point with band energies (10 atoms, 240 k-points, bands at 296 k-points): 22 s on 16 vCPUs (AMD EPYC).", "r²SCAN single point with density of states (10 atoms, 5×5×5 k-mesh, 10×10×10 k-mesh for the density of states): 12 s on 16 vCPUs (AMD EPYC).", "r²SCAN+SOC single point with density of states (10 atoms, 5×5×5 k-mesh, 10×10×10 k-mesh for the density of states): 47 s on 16 vCPUs (AMD EPYC).", "Together these used 41 vCPU-minutes."]}}